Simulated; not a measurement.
{"formula": "Mo3Cr2MnB4", "space_group": "Amm2", "property": "altermagnetism and spin splitting", "method": {"name": "r²SCAN", "program": "dft", "known_error": "Its classing of a given order agreed with a second analysis for all 137 antiferromagnets in our tests, so it is as sure as the calculated order and structure."}, "notes": ["The remaining notes are on the crystal's structure and ground state.", "r²SCAN puts the magnetic metals Cr, Fe and Co too low in energy beside many of their compounds, so one that has been made can seem unstable, most of all where that element is among its competing phases.", "r²SCAN can give a metal moments that are too large, or that the real one lacks, and can choose the wrong order."], "structure": {"cell": {"a": 3.097, "b": 8.17, "c": 8.089}, "sites": [["Mo", "2a", 0, 0, 0], ["Mo", "4d", 0, 0.1778, 0.3254], ["Cr", "4e", 0.5, 0.2487, 0.5749], ["Mn", "2a", 0, 0, 0.6487], ["B", "2b", 0.5, 0, 0.2115], ["B", "2b", 0.5, 0, 0.4461], ["B", "4e", 0.5, 0.1124, 0.8188]], "relaxed_in": "r²SCAN", "starting_structure": "a calculated one, made by putting other elements into a structure from the Materials Project or the Crystallography Open Database and relaxing it with the learned potential PET-OMat"}, "values": {"is_altermagnet": false, "largest_spin_moment_within_a_sphere_μB": 2.79}, "ground_state": {"method": "r²SCAN", "program": "dft", "energy_above_hull_meV_per_atom": 59, "magnetic_order": "antiferromagnetic"}, "notes_on_the_results": {"notes": ["In the calculated order, spins are parallel out to 3.10 Å, and opposed in all of the Mn–Mn pairs at 5.75 Å and in none at 6.19 Å. The real crystal's pattern can be another.", "It isn't an altermagnet, since a translation takes one spin's atoms to the other's, which makes the two spins' bands the same at every k-point. None of the orders that were searched is one."]}}